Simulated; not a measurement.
{"formula": "CsAgMoBr6", "space_group": "C2", "property": "relaxed structure and formation energy", "method": {"name": "r²SCAN+U+rVV10 (U = 2.7 eV on Mo)", "program": "dft", "known_error": "On oxides and halides with a U in our tests, it missed measured formation enthalpies by 0.03 eV per atom and volumes by 2% on average. Its competing phases and elements may have used any of our builds. Put on one zero, their energies agreed within 0.13 meV per atom in nine of ten, but about one magnetic run in fifty ended in another state."}, "notes": ["A learned potential took the relaxation's first steps, and DFT finished it. No distortion of lower symmetry was looked for, except any that an order of spins or orbitals brings, so the crystal may be unstable against one.", "The hull is built from a list of measured and predicted phases of these elements, in the same method. Most of those were relaxed by a learned potential and then loosely by DFT, which in a few left the potential's cell as it was.", "The energies of the metals with a U, and of O₂, F₂ and Cl₂, each have a shift that is fitted to measured formation enthalpies.", "A label such as Br1 counts that element's sites, in the structure's order.", "The formation energy is relative to bcc Cs, fcc Ag, Mo's fitted energy and solid Br₂.", "Our list of phases has no other structure of this formula, so none was compared.", "Its gap is called direct or indirect in the zone of the magnetic cell, which is twice as large as the crystal's primitive cell and folds its bands.", "r²SCAN+U+rVV10 can choose the wrong magnetic order, or give one to a crystal that really has none."], "caution": "Some of these results are doubtful; see the notes after them.", "values": {"formation_energy_eV_per_atom": -0.92, "energy_above_hull_meV_per_atom": 91, "band_gap_eV": 0.46, "gap_is_direct": false, "least_direct_gap_eV": 0.49, "density_g_per_cm3": 4.09, "volume_Å3_per_atom": 36.82, "magnetic_order": "antiferromagnetic", "kind_of_order_is_decided_in_this_method": true, "net_moment_μB_per_formula_unit": 0.0, "dimensions_of_bonding": 3, "is_polar": true, "nearest_neighbours_Å": {"Mo–Br": 2.59, "Ag–Br": 2.63, "Cs–Br": 3.54}, "neighbours": {"Cs": "6 Br (2 at 3.54, 2 at 3.56 and 2 at 3.57 Å)", "Ag": "6 Br (4 at 2.63 and 2 at 3.01 Å) [AgBr₆ octahedron, uneven bonds, angles 80 to 95°]", "Mo": "6 Br (2 at 2.59, 2 at 2.61 and 2 at 2.64 Å) [MoBr₆ octahedron, angles 85 to 99°]", "Br1": "1 Ag at 2.63 Å, 1 Mo at 2.64 Å (Ag–Br–Mo 95°) and 1 Cs at 3.54 Å", "Br2": "1 Mo at 2.59 Å, 1 Ag at 3.01 Å (Mo–Br–Ag 91°) and 1 Cs at 3.57 Å", "Br3": "1 Mo at 2.61 Å, 1 Ag at 2.63 Å (Mo–Br–Ag 99°) and 1 Cs at 3.56 Å"}, "shortest_distances_of_other_pairs_Å": {"Ag–Mo": 3.88}, "lowest_mixture_of_other_formulas": [{"formula": "CsAgBr3", "space_group": "Pm-3m", "share_of_atoms": 0.556, "formation_energy_eV_per_atom": -1.103, "structure_is_from": "the Materials Project"}, {"formula": "MoBr3", "space_group": "R-3", "share_of_atoms": 0.444, "formation_energy_eV_per_atom": -0.895, "structure_is_by_analogy": true}], "energy_above_that_mixture_meV_per_atom": 91}, "structure": {"cell": {"a": 7.062, "b": 11.503, "c": 8.166, "beta": 92.35}, "sites": [["Cs", "2a", 0, 0, 0], ["Ag", "2b", 0, 0.6869, 0.5], ["Mo", "2b", 0, 0.3497, 0.5], ["Br", "4c", 0.1366, 0.5193, 0.689], ["Br", "4c", 0.157, 0.2039, 0.7052], ["Br", "4c", 0.1914, 0.8473, 0.6662]], "relaxed_in": "r²SCAN+U+rVV10 (U = 2.7 eV on Mo)", "before_relaxation": {"source": "a calculated one from the Alexandria database", "space_group": "P312", "cell": {"a": 7.223, "c": 7.94}, "sites": [["Cs", "1a", 0, 0, 0], ["Ag", "1d", "1/3", "2/3", 0.5], ["Mo", "1f", "2/3", "1/3", 0.5], ["Br", "6l", 0.3874, 0.0336, 0.6865]]}}, "notes_on_the_results": {"notes": ["The crystal's relaxation began in space group P312 with 9 atoms in the primitive cell, and didn't keep that symmetry.", "Through its 6 Br, Ag shares edges with 3 Mo. Through its 6 Br, Mo shares edges with 3 Ag. That count leaves out Cs.", "Against the structure on which the magnetic orders were first compared, the lowest one's relaxation strains the crystal by up to 4.0% and shifts atoms by up to 0.23 Å.", "Occupations of the d shells' natural orbitals, out of 1 for each spin, with U = 2.7 eV on Mo: Mo, majority 0.99, 0.97 × 2, 0.39 × 2 and minority 0.30 × 2, 0.10, 0.09 × 2.", "The electrons with a U may settle in several states, and this is the lowest that a search found in this cell.", "The gap in r²SCAN+U+rVV10 may be too narrow, but a U on Mo or W can also open a gap in a crystal that is really a metal."]}, "run_times": {"relaxation_and_ground_state": ["The learned potential PET-MAD, first guess at the structure, which DFT may not use (9 atoms): 17 s on 4 vCPUs (AMD EPYC).", "r²SCAN+U+rVV10 single point, 32 runs: from 15 s (9 atoms, 48 k-points, spin-polarised, light settings) to 52 s (9 atoms, 36 k-points, spin-polarised) on 4 vCPUs (Intel Xeon), summing to 17 min.", "r²SCAN+U+rVV10 single point, 12 runs (spin-polarised): from 14 s (18 atoms, 24 k-points, light settings) to 72 s (36 atoms, 24 k-points, light settings) on 16 vCPUs, summing to 5.2 min.", "r²SCAN+U+rVV10 search for the lowest filling of the orbitals, 3 runs (spin-polarised, light settings): from 43 s (9 atoms, 12 k-points) to 1.7 min (9 atoms, 2×2×2 k-mesh) on 4 vCPUs (Intel Xeon), summing to 3.2 min.", "r²SCAN+U+rVV10 relaxation, 13 runs (spin-polarised): from 10 s (9 atoms, 144 k-points, 2 steps) to 6.8 min (36 atoms, 32 k-points, 11 steps) on 16 vCPUs, summing to 19 min.", "r²SCAN+U+rVV10 single point with band energies, 2 runs (18 atoms, 192 k-points, spin-polarised): 36 s (bands at 42 k-points) and 2.3 min (bands at 82 k-points) on 16 vCPUs.", "Together these used 8.7 vCPU-hours."]}}